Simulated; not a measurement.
{"material": "amorphous SiO₂/largely crystalline HfO₂ with an oxide layer of 75% V and 25% Zr", "family": "dipole layers between amorphous silica and largely crystalline hafnia", "design": {"dopant": "Zr", "codopant": "V", "share": 75}, "added_cations_1e14_per_cm2": {"V": 5.44, "Zr": 1.81}, "method": "Learned potentials made this structure. NEP89 quenched the two films, and PET-MAD relaxed them, and then, with every mass set to 25 u, melted the middle of the stack at 5000 K, held it at 3200 K for 4.5 ps, cooled it to 1400 K in 9 ps and then to 100 K, and relaxed it. r²SCAN at 500 eV (PAW, Γ point, dipole correction) then relaxed it for up to 12 steps, towards 0.12 eV/Å. Atoms tagged 0 stayed where the potentials put them, and those tagged 2 moved as one body. The undoped stacks' and crystalline oxides' values were calculated beforehand in the DFT code, with the same PAW files. A threshold shift is the vacuum step of a blank, which is the same stack with a layer of HfO₂, less this stack's.", "check_against_measurements": "This method missed its check: for six elements, differences between mean shifts were 0.32 V off, where 0.25 was allowed and predicting no change gives 0.44. That supports a large change's direction, and not its size. The other quantities are unchecked. No measured shift was compared for V. No measured shift was compared for Zr.", "limits": "There is no silicon channel, gate metal or fixed charge, and the layer was put at the interface by hand. The potentials have no explicit long-range electrostatics. PET-MAD's energies favour large dipoles more than r²SCAN's do, so it probably exaggerates differences between layers. The slab's free faces can set its gap. The melt's height is fixed by an assumed volume for each oxide, which the added thickness mostly repeats.", "note": "This is one small glass. Its step scatters from glass to glass by 0.6 to 1.2 V, depending on the layer, so only the mean of many is a prediction. A state's shares are as the DFT code divides it among the atoms, and another division would give other shares.", "zero_of_the_shifts": "The blank only adds HfO₂ to HfO₂, which should shift nothing, yet its vacuum step lies 0.26 ± 0.05 V from that of the stack with no layer, for an unknown cause. So the zero of these shifts is unsure by about that much, and those from the blank were mostly more negative than the measured ones. This layer's mean shift is negative from the blank and positive from the stack with no layer, so the calculation doesn't show which way it moves a threshold.", "threshold_shift_of_all_cells_V": {"mean": -0.141, "standard_error": 0.065, "cells": 125, "mean_from_the_stack_with_no_layer": 0.126}, "r2SCAN": {"vacuum_step_hafnia_less_silica_eV": 0.024, "slab_gap_eV": 1.536, "highest_filled_state_shares": {"Si": 0.0, "O": 0.95, "Hf": 0.04, "V": 0.0, "Zr": 0.0}, "lowest_empty_state_shares": {"Si": 0.0, "O": 0.23, "Hf": 0.03, "V": 0.73, "Zr": 0.01}, "threshold_shift_V": -0.42, "largest_force_left_eV_per_angstrom": 0.102, "dopants": {"V": {"effective_coordination_number": 4.01, "oxygen_bond_angstrom": 1.747, "share_of_its_oxygens_on_Si": 0.19, "share_of_its_oxygens_on_Hf": 0.62}, "Zr": {"effective_coordination_number": 5.43, "oxygen_bond_angstrom": 2.083, "share_of_its_oxygens_on_Si": 0.1, "share_of_its_oxygens_on_Hf": 0.5}}, "Si_O_Si_bridges": 43, "oxygens_on_one_Si": 10, "O_O_bonds": 0}, "structure_from_the_learned_potentials": {"cell_angstrom": [10.5, 10.5, 31.0], "elements": "Si O O Si Si Si Si O O Si Si O Si O O O O O O Si O O Si O O O O Si O Si O Si O O O O O O Si O O O Si O Si O Si Si O Si O Si Si O O Si O O O O O O O Si O Si O O O O O O O O O O Hf O O O O O O Hf Hf O Hf Hf Hf Hf O Hf O O Hf Hf Hf O O O O O O Hf Hf O O O O O O O Hf O O Hf O O O O O Hf O Hf O O O O O O O Hf O Hf O Hf Hf O O O Hf O Hf Hf O O V O O O Zr O O Zr O V O O O O V O V V O V O O O O O", "tags": "111001111100101010001101100110101000101010111000011100101001101101110101111211211211111112111211211121221121112122111221211122121221121121112211111111111111111111111111111", "positions_angstrom": [[6.656, 0.876, 15.48], [4.307, 3.86, 11.179], [9.774, 9.46, 12.37], [3.596, 3.694, 6.772], [5.059, 10.08, 8.592], [7.065, 5.615, 13.605], [8.921, 4.66, 11.67], [9.555, 4.723, 15.936], [5.325, 1.44, 16.227], [2.577, 6.919, 12.233], [6.963, 6.134, 8.36], [6.933, 4.547, 8.65], [8.93, 9.954, 11.082], [4.485, 0.013, 5.382], [5.856, 4.598, 13.213], [4.47, 0.942, 7.896], [1.484, 10.078, 11.263], [0.477, 1.61, 8.039], [4.698, 9.013, 7.445], [1.615, 8.083, 7.231], [7.136, 6.021, 15.174], [0.061, 5.951, 9.393], [4.222, 6.594, 6.725], [10.487, 4.314, 11.476], [8.73, 6.121, 11.021], [10.227, 4.294, 7.382], [6.672, 10.283, 8.759], [4.374, 9.409, 11.506], [6.827, 10.213, 16.629], [5.058, 1.201, 6.379], [8.44, 4.799, 13.205], [3.952, 9.093, 5.981], [9.815, 10.474, 9.833], [4.401, 7.62, 5.445], [2.312, 8.982, 6.022], [0.42, 6.954, 7.159], [3.064, 6.138, 13.578], [8.428, 6.353, 7.657], [4.267, 3.028, 9.752], [5.656, 6.439, 7.468], [9.743, 8.697, 18.587], [4.059, 3.789, 8.32], [0.841, 9.397, 12.614], [3.19, 1.829, 10.029], [7.188, 3.228, 9.524], [4.502, 2.638, 5.928], [7.608, 0.792, 7.86], [0.862, 3.185, 7.856], [8.03, 2.126, 8.731], [7.534, 7.188, 11.083], [1.272, 3.805, 20.94], [0.943, 4.973, 10.33], [9.959, 5.845, 7.898], [2.048, 3.235, 6.756], [8.088, 8.642, 10.723], [10.395, 0.1, 8.293], [6.623, 6.886, 9.765], [1.39, 3.783, 9.283], [3.802, 5.15, 6.124], [3.677, 0.142, 12.352], [5.904, 9.696, 11.88], [8.996, 0.065, 7.431], [1.681, 2.082, 12.338], [5.019, 3.369, 12.583], [0.916, 9.347, 8.032], [6.578, 0.57, 12.454], [5.781, 2.463, 9.706], [3.784, 7.929, 11.785], [6.688, 1.162, 6.544], [1.342, 7.87, 12.695], [2.917, 7.122, 7.64], [6.879, 6.907, 12.564], [3.825, 10.345, 21.606], [2.672, 3.602, 18.781], [3.672, 7.479, 22.183], [6.794, 0.267, 25.618], [7.94, 4.049, 19.79], [1.797, 6.057, 18.718], [8.724, 6.044, 23.978], [7.773, 4.678, 17.7], [7.306, 9.787, 19.161], [9.988, 4.003, 23.236], [0.879, 9.674, 16.599], [8.542, 9.179, 16.961], [5.997, 5.795, 16.997], [5.163, 5.255, 18.856], [2.357, 10.293, 20.03], [5.617, 6.299, 20.828], [0.172, 2.358, 22.219], [5.322, 5.844, 24.487], [9.24, 7.524, 21.79], [5.756, 2.27, 22.368], [7.713, 2.094, 15.494], [3.634, 9.435, 24.446], [9.15, 0.764, 19.504], [10.392, 5.924, 22.644], [7.661, 7.622, 23.272], [4.019, 2.8, 21.124], [7.508, 7.364, 17.434], [9.234, 10.07, 15.151], [6.706, 4.845, 25.462], [5.029, 2.693, 18.613], [0.426, 7.545, 23.742], [5.554, 9.886, 24.427], [5.57, 9.801, 20.798], [4.391, 10.464, 19.085], [7.468, 2.71, 23.528], [6.277, 6.122, 22.729], [4.729, 7.893, 19.941], [3.724, 5.303, 20.821], [2.046, 2.507, 23.362], [6.421, 3.921, 21.011], [2.798, 0.579, 23.19], [6.12, 7.914, 24.598], [3.967, 2.904, 13.708], [8.366, 8.066, 19.997], [9.171, 0.62, 17.515], [6.44, 0.299, 22.81], [4.68, 4.131, 23.464], [0.889, 6.344, 20.826], [3.568, 6.575, 24.99], [2.977, 4.088, 22.48], [1.148, 10.27, 13.971], [2.714, 7.259, 20.325], [8.603, 9.301, 23.889], [9.947, 0.835, 23.333], [6.198, 1.2, 20.519], [8.959, 2.431, 25.567], [9.268, 9.865, 20.908], [1.895, 5.67, 22.955], [4.514, 1.321, 24.014], [0.886, 7.685, 17.65], [0.86, 0.835, 19.044], [8.236, 0.96, 24.448], [1.535, 8.793, 21.073], [10.289, 9.313, 22.635], [8.36, 4.086, 24.663], [9.658, 7.566, 16.129], [1.455, 0.912, 21.499], [9.206, 2.358, 20.755], [2.518, 7.702, 23.745], [1.513, 9.634, 23.494], [5.955, 0.918, 18.326], [4.007, 2.939, 15.647], [7.716, 2.261, 18.596], [6.801, 8.3, 21.455], [8.962, 6.076, 16.766], [2.099, 5.864, 11.077], [7.445, 6.225, 19.956], [5.406, 4.146, 16.219], [1.364, 2.275, 17.756], [1.742, 7.095, 15.901], [2.282, 8.618, 18.738], [8.856, 2.918, 16.836], [2.65, 4.53, 15.871], [0.254, 0.185, 15.445], [2.798, 1.717, 16.639], [6.599, 0.228, 14.035], [7.964, 3.606, 10.888], [0.183, 1.958, 16.004], [2.448, 1.05, 11.438], [9.552, 4.961, 20.594], [0.632, 4.941, 19.741], [2.978, 6.11, 15.353], [5.912, 2.03, 12.308], [4.182, 3.796, 19.537], [4.259, 9.669, 9.912], [7.985, 0.64, 11.662], [4.378, 6.706, 16.121], [10.348, 3.557, 18.415], [9.941, 6.162, 18.187]]}, "structure_after_r2SCAN": {"cell_angstrom": [10.5, 10.5, 31.0], "elements": "Si O O Si Si Si Si O O Si Si O Si O O O O O O Si O O Si O O O O Si O Si O Si O O O O O O Si O O O Si O Si O Si Si O Si O Si Si O O Si O O O O O O O Si O Si O O O O O O O O O O Hf O O O O O O Hf Hf O Hf Hf Hf Hf O Hf O O Hf Hf Hf O O O O O O Hf Hf O O O O O O O Hf O O Hf O O O O O Hf O Hf O O O O O O O Hf O Hf O Hf Hf O O O Hf O Hf Hf O O V O O O Zr O O Zr O V O O O O V O V V O V O O O O O", "tags": "111001111100101010001101100110101000101010111000011100101001101101110101111211211211111112111211211121221121112122111221211122121221121121112211111111111111111111111111111", "positions_angstrom": [[6.611, 0.77, 15.365], [4.401, 3.924, 11.152], [9.807, 9.35, 12.297], [3.596, 3.694, 6.772], [5.059, 10.08, 8.592], [7.141, 5.618, 13.6], [8.96, 4.663, 11.651], [9.555, 4.566, 15.852], [5.304, 1.364, 16.112], [2.65, 6.906, 12.176], [6.963, 6.134, 8.36], [6.933, 4.547, 8.65], [8.951, 9.922, 11.056], [4.485, 0.013, 5.382], [5.928, 4.622, 13.195], [4.47, 0.942, 7.896], [1.502, 10.141, 11.254], [0.477, 1.61, 8.039], [4.698, 9.013, 7.445], [1.615, 8.083, 7.231], [7.225, 5.975, 15.187], [0.072, 5.958, 9.388], [4.222, 6.594, 6.725], [10.529, 4.331, 11.47], [8.745, 6.117, 10.995], [10.227, 4.294, 7.382], [6.672, 10.283, 8.759], [4.396, 9.404, 11.459], [6.771, 10.093, 16.492], [5.058, 1.201, 6.379], [8.507, 4.807, 13.192], [3.952, 9.093, 5.981], [9.834, 10.472, 9.826], [4.401, 7.62, 5.445], [2.312, 8.982, 6.022], [0.42, 6.954, 7.159], [3.138, 6.102, 13.504], [8.428, 6.353, 7.657], [4.301, 3.054, 9.754], [5.656, 6.439, 7.468], [9.691, 8.605, 18.445], [4.059, 3.789, 8.32], [0.87, 9.378, 12.562], [3.223, 1.876, 10.093], [7.202, 3.232, 9.522], [4.502, 2.638, 5.928], [7.608, 0.792, 7.86], [0.862, 3.185, 7.856], [8.03, 2.126, 8.731], [7.554, 7.186, 11.074], [1.208, 3.626, 20.788], [0.969, 4.985, 10.313], [9.959, 5.845, 7.898], [2.048, 3.235, 6.756], [8.093, 8.633, 10.661], [10.395, 0.1, 8.293], [6.617, 6.863, 9.779], [1.39, 3.783, 9.283], [3.802, 5.15, 6.124], [3.713, 0.092, 12.379], [5.94, 9.738, 11.705], [8.996, 0.065, 7.431], [1.739, 2.086, 12.416], [5.099, 3.401, 12.549], [0.916, 9.347, 8.032], [6.604, 0.572, 12.373], [5.799, 2.456, 9.694], [3.868, 7.902, 11.731], [6.688, 1.162, 6.544], [1.433, 7.874, 12.632], [2.917, 7.122, 7.64], [6.958, 6.934, 12.589], [3.765, 10.139, 21.454], [2.626, 3.457, 18.67], [3.637, 7.249, 22.039], [6.718, 0.058, 25.46], [7.876, 3.866, 19.664], [1.715, 5.869, 18.556], [8.648, 5.835, 23.82], [7.738, 4.526, 17.579], [7.261, 9.643, 19.025], [9.912, 3.794, 23.078], [0.805, 9.524, 16.488], [8.463, 9.022, 16.827], [5.964, 5.71, 16.988], [5.095, 5.095, 18.754], [2.318, 10.106, 19.87], [5.53, 6.13, 20.715], [0.101, 2.144, 22.083], [5.246, 5.635, 24.329], [9.152, 7.307, 21.622], [5.682, 2.08, 22.226], [7.687, 1.972, 15.34], [3.559, 9.226, 24.288], [9.139, 0.537, 19.352], [10.307, 5.718, 22.488], [7.585, 7.413, 23.113], [3.939, 2.606, 20.972], [7.464, 7.275, 17.451], [9.166, 9.896, 15.009], [6.63, 4.636, 25.303], [4.988, 2.56, 18.455], [0.35, 7.336, 23.584], [5.478, 9.677, 24.269], [5.517, 9.622, 20.652], [4.332, 10.302, 18.938], [7.392, 2.501, 23.37], [6.223, 5.906, 22.585], [4.645, 7.717, 19.786], [3.658, 5.105, 20.686], [1.97, 2.298, 23.204], [6.348, 3.719, 20.868], [2.722, 0.37, 23.032], [6.044, 7.706, 24.44], [4.02, 2.912, 13.635], [8.279, 7.848, 19.805], [9.134, 0.479, 17.335], [6.364, 0.09, 22.652], [4.604, 3.922, 23.306], [0.809, 6.168, 20.671], [3.492, 6.366, 24.831], [2.895, 3.885, 22.344], [1.12, 10.234, 13.933], [2.65, 7.068, 20.17], [8.527, 9.092, 23.731], [9.871, 0.626, 23.175], [6.112, 1.038, 20.378], [8.883, 2.222, 25.409], [9.216, 9.651, 20.758], [1.819, 5.461, 22.797], [4.439, 1.112, 23.856], [0.8, 7.537, 17.528], [0.833, 0.673, 18.874], [8.16, 0.751, 24.29], [1.512, 8.597, 20.932], [10.214, 9.098, 22.488], [8.284, 3.878, 24.504], [9.583, 7.404, 16.006], [1.395, 0.716, 21.335], [9.168, 2.123, 20.591], [2.442, 7.494, 23.587], [1.437, 9.425, 23.336], [5.894, 0.781, 18.207], [4.019, 2.893, 15.571], [7.681, 2.09, 18.451], [6.728, 8.093, 21.284], [8.905, 5.901, 16.632], [2.151, 5.866, 11.019], [7.347, 6.012, 19.826], [5.434, 4.093, 16.109], [1.341, 2.147, 17.632], [1.721, 7.016, 15.789], [2.22, 8.438, 18.592], [8.81, 2.734, 16.728], [2.669, 4.481, 15.782], [0.153, 0.061, 15.38], [2.784, 1.648, 16.517], [6.519, 0.125, 13.924], [8.002, 3.608, 10.874], [0.132, 1.846, 15.908], [2.506, 1.073, 11.498], [9.478, 4.763, 20.474], [0.569, 4.755, 19.592], [2.994, 6.061, 15.276], [5.988, 2.058, 12.268], [4.128, 3.622, 19.432], [4.195, 9.692, 9.88], [8.056, 0.629, 11.67], [4.387, 6.648, 16.061], [10.31, 3.435, 18.298], [9.84, 6.04, 18.099]]}, "run_times": ["melt and quench of 2 cells with the learned potential PET-MAD, 64 runs (171 atoms): 2,370 to 6,006 s each on 4 vCPUs (AMD EPYC, Intel Xeon).", "r²SCAN relaxation, 128 runs (171 atoms): 114 to 1,258 s each on 16 vCPUs (AMD EPYC, Intel Xeon).", "HSE06 single point, 3 runs (171 atoms): 1,173 to 1,382 s each on 16 vCPUs (Intel Xeon)."]}